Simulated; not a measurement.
{"formula": "K3NbSe4", "space_group": "Pnma", "property": "point defect", "of": {"defect": "Hf on Nb's site"}, "method": {"name": "HSE06 supercell at one k-point, with the atoms held where r²SCAN+rVV10 left them after a search in PBEsol, and corrected for its size", "program": "VASP 6.6.1, with our DFT code for the band gap and the permittivities, and pydefect 0.10.1 for the correction", "known_error": "Only two deep acceptors' levels were checked, which were 0.06 and 0.13 eV deeper than measured; it binds localised holes less deeply than our study in r²SCAN, by up to 2 eV in the widest gaps."}, "notes": ["Charges from +1 to −1 were calculated, in a supercell of 64 atoms whose images lie 13.6 Å apart. There, at one mean-value k-point, away from Γ, VASP relaxed eleven defect structures with PBEsol, and then, with r²SCAN+rVV10, the best at each charge that the defect held. A relaxation stops, often at its first step in the second functional, once it is predicted to gain under 4 meV more in the first or 8 meV in the second, and that gain is counted. One that runs out of steps may have up to 50 meV left. The size correction (after Kumagai and Oba) uses a static permittivity of 6.9 to 10.8 by axis.", "Where Hf has a partly filled d or f shell, its levels are less sure, since its structures and spins come from semilocal functionals, and a hybrid too can misplace such a shell.", "Only the nearest neighbours are listed, so longer bonds may be left out.", "Spin–orbit coupling is left out, though it is strong in the 5d shell of Hf, so any level or spin that involves that shell is less sure.", "The remaining notes are on the crystal's structure and ground state.", "The gap in r²SCAN+rVV10 is typically 20 to 30% too narrow, by our tests."], "caution": "Some of these results are doubtful; see the notes after them.", "values": {"host_band_gap_eV": 2.66, "stable_charges": [0, -1], "further_charges_may_be_stable": true, "transition_levels": [{"charges": "0/-1", "above_valence_band_eV": null, "below_conduction_band_eV": null}]}, "structure": {"cell": {"a": 9.597, "b": 11.005, "c": 9.659}, "sites": [["K", "4c", 0.1298, 0.25, 0.0886], ["K", "8d", 0.0562, 0.5457, 0.2923], ["Nb", "4c", 0.2122, 0.25, 0.5156], ["Se", "4c", 0.19, 0.25, 0.7624], ["Se", "4c", 0.4824, 0.25, 0.0848], ["Se", "8d", 0.1657, 0.5698, 0.9479]], "relaxed_in": "r²SCAN+rVV10", "starting_structure": "a calculated one from the Materials Project"}, "ground_state": {"method": "r²SCAN+rVV10", "program": "our DFT code", "energy_above_hull_meV_per_atom": 0, "magnetic_order": "none"}, "notes_on_the_results": {"notes": ["VASP then ran HSE06 on three of the defect's structures and on the perfect cell, with the atoms held. Those are the states that were stable in r²SCAN or might become so, with any other spin that lay lowest in PBEsol but that neither of the two could hold, and the hybrid hasn't tested any other charge. The valence-band top is the perfect cell's highest level, moved by r²SCAN's step from its k-point to the true top, and the gap of 2.7 eV is HSE06's by our DFT code.", "As the Fermi level rises through the gap, the defect's charge goes from 0 to −1. (0/−1) isn't settled: at a charge of 0, the study in r²SCAN, with self-interaction taken out, traps its hole, and the hybrid binds it less than that study does, and by under 0.6 eV if at all, on a structure from that study. It isn't known whether the defect can turn positive.", "Counting from the valence-band top, the study from r²SCAN+rVV10's energies, in the same gap, has (0/−1) at 0.83 eV. That study's energy at a charge of 0 isn't plain r²SCAN's, whose self-interaction tends to spread a carrier. The trapped hole's energy is taken from its orbital, as calculated in the same structure without that carrier.", "At a charge of −1, it has 4 Se at 2.49 Å, where Nb had 4 Se at 2.40 Å.", "With self-interaction taken out, the study in r²SCAN traps a hole 0.83 eV from the valence-band top, at a charge of 0. Methods can differ by half an eV or more on such a carrier, even on one structure.", "These further numbers aren't settled. A state at a charge of 0 isn't counted, since a carrier is bound less than in r²SCAN with its self-interaction taken out. If it is counted, then by HSE06's own states, at 0 and −1, (0/−1) lies 0.43 eV above the valence-band top.", "No starting structure put a second hole into the first one's distortion, so a state with two may lie lower than any here, which would deepen its level or add one.", "HSE06 often makes so wide a gap too narrow, by a few tenths of an eV or, in the widest, by over 2 eV, so levels may lie further from one edge or both than is given, and one just inside the true gap may be missed."]}, "run_times": {"this_property": ["Our DFT code, r²SCAN single point (32 atoms, 8 k-points): 24 s on 4 vCPUs (AMD EPYC).", "Our DFT code, r²SCAN single point (32 atoms, 36 k-points): 13 s on 16 vCPUs (AMD EPYC).", "Our DFT code, r²SCAN single point with band energies, 2 runs (32 atoms): 9 s (3×3×3 k-mesh, bands at 4 k-points) and 27 s (8 k-points, bands at 46 k-points) on 16 vCPUs (AMD EPYC).", "Our DFT code, r²SCAN single point with band energies (32 atoms, 8 k-points, bands at 4 k-points): 27 s on 4 vCPUs (AMD EPYC).", "Our DFT code, HSE06 single point (32 atoms, 4 k-points): 3.0 min on 32 vCPUs (Intel Xeon).", "Our DFT code, r²SCAN DFPT Γ-point phonons, permittivity and Born charges with their ground state (32 atoms, 3×3×3 k-mesh, further k-points of its own for the field's response): 7.2 min on 16 vCPUs (Intel Xeon).", "pydefect, finite-size charge corrections, 20 runs: 2 to 3 s each on 4 vCPUs (AMD EPYC), summing to 56 s.", "Its runs, timed or not, include those on the perfect crystal, and the semilocal search for the defect's structures."]}}